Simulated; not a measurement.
{"formula": "CdAl4Sb4S", "space_group": "R3m", "property": "point defect", "of": {"defect": "In on Cd's site"}, "method": {"name": "r²SCAN+rVV10 supercell at one k-point, searched from several starting structures in PBEsol, corrected for its size, and set against HSE06's band edges", "program": "VASP 6.6.1, with our DFT code for the band edges and the permittivity, and pydefect 0.10.1 for the correction"}, "notes": ["Charges from +1 to −1 were calculated, in a supercell of 70 atoms whose images lie 11.4 Å apart. There, at one mean-value k-point, away from Γ, VASP relaxed eleven defect structures with PBEsol, and then, with r²SCAN+rVV10, the best at each charge that the defect held. A relaxation stops, often at its first step in the second functional, once it is predicted to gain under 4 meV more in the first or 8 meV in the second, and that gain is counted. One that runs out of steps may have up to 50 meV left. The size correction (after Kumagai and Oba) uses a static permittivity of 11.3.", "Only the nearest neighbours are listed, so longer bonds may be left out.", "The remaining notes are on the crystal's structure and ground state.", "Without spin–orbit coupling, a narrow gap in r²SCAN+rVV10 of a compound of Sb, Te, Hg or Tl can be too wide as well as too narrow.", "With spin–orbit coupling a gap in r²SCAN+rVV10 is usually too narrow, so it needn't be nearer the real one than the gap without."], "caution": "Some of these results are doubtful; see the notes after them.", "values": {"host_band_gap_eV": 1.34, "stable_charges": null, "transition_levels": [{"charges": "+1/0", "above_valence_band_eV": null, "below_conduction_band_eV": null}, {"charges": "0/-1", "above_valence_band_eV": null, "below_conduction_band_eV": null}], "formation_energy_with_fermi_level_at_valence_band_top_eV": {"+1": 0.26, "0": null, "-1": 2.06}, "formation_energy_with_fermi_level_in_mid_gap_eV": null, "growth_for_these_energies": {"favours_the_defect": "most", "chemical_potentials_from_elements_at_0_K_eV": {"In": -0.24, "Cd": 0.0}, "in_equilibrium_with": ["the phases into which the crystal would decompose, in its place", "solid AlSb from the Materials Project", "solid CdSb from the Materials Project", "solid InAlSb₂ from Alexandria"]}, "unpaired_electrons": {"+1": 0, "0": 1, "-1": 0}}, "structure": {"cell": {"a": 4.325, "c": 52.529}, "sites": [["Cd", "3a", 0, 0, 0], ["Al", "3a", 0, 0, 0.1961], ["Al", "3a", 0, 0, 0.3936], ["Al", "3a", 0, 0, 0.5973], ["Al", "3a", 0, 0, 0.7948], ["Sb", "3a", 0, 0, 0.1452], ["Sb", "3a", 0, 0, 0.5465], ["Sb", "3a", 0, 0, 0.744], ["Sb", "3a", 0, 0, 0.9475], ["S", "3a", 0, 0, 0.3504]], "relaxed_in": "r²SCAN+rVV10", "starting_structure": "a calculated one, made by putting other elements into a structure from the Materials Project or the Crystallography Open Database and relaxing it with the learned potential PET-OMat"}, "ground_state": {"method": "r²SCAN+rVV10", "program": "our DFT code", "energy_above_hull_meV_per_atom": 16, "magnetic_order": "none"}, "notes_on_the_results": {"notes": ["Aligned by the mean electrostatic potential, HSE06's valence-band top lies 0.20 eV below r²SCAN+rVV10's, and its conduction-band bottom 0.18 eV above r²SCAN+rVV10's, whose gap is 0.97 eV with the supercell's settings. These values leave out spin–orbit coupling, which narrows the ground state's gap by 0.20 eV. Unless it is said below, a deep level stays put while those edges move, so its depth changes by that edge's shift.", "At a charge of +1, it has 3 S at 2.61 Å and 1 Sb at 2.78 Å, where Cd had 3 S at 2.65 Å and 1 Sb at 2.76 Å. At a charge of −1, it has 3 S at 2.92 Å, 1 Sb at 3.16 Å and 3 Al at 3.49 Å, where Cd had 3 S at 2.65 Å and 1 Sb at 2.76 Å, and lies 0.8 Å off the site. At a charge of 0 the defect has the localised electron. 39% of its orbital is on one In, with 11% on one Sb and 31% in all on three S nearby. The In's 3 bonds to S, of 2.61 Å, lengthen by 0.16 Å, and its bond to Sb, of 2.78 Å, lengthens by 0.12 Å. The In moves 0.20 Å relative to those neighbours.", "These energies put the crystal 16 meV per atom above its competing phases of other formulas, which is within the functional's error, so it is taken as level with them, which narrows the chemical potentials' range or fixes them.", "The following capture's numbers are only for information, and aren't settled, since the energy of one of its two charges isn't. At a charge of 0 the defect can capture a hole from the valence-band top, which frees 0.90 eV. The atoms then move, by 4.3 amu^½ Å in mass-weighted distance, and give 0.49 eV to phonons, so the emission peaks at 0.41 eV. Of that relaxation, 0.02 eV is the correction for the cell's size, mostly for the ions' polarisation beyond it. The motion and its forces are only those within the cell. By the forces that set off that motion, the phonons' mean energy is 22 meV, and so the Huang–Rhys factor is 22. That makes the band 0.25 eV wide at half its height in the cold, and 0.39 eV at 300 K. The two states' parabolas cross 0.09 eV up, which is the classical barrier to capture without light. Any error in HSE06's gap passes into these energies.", "At a charge of 0 the electron is loosely trapped. In our tests such ones came out up to 1.1 eV deeper than in HSE06, so that charge's energy and levels aren't settled. That charge may be the lowest in mid-gap, so the energy there isn't settled.", "These numbers aren't settled, and are only for information. The charges that came out stable are +1, 0 and −1. With the Fermi level at the valence-band top, the formation energy came out at 1.16 eV at a charge of 0. A localised carrier's energy is from an orbital of the distorted cell without it, and moves with its band edge from r²SCAN to HSE06. Counted from the valence-band top, the runs put the level (+1/0) at 0.90 eV and the level (0/−1) at 0.91 eV. In mid-gap the formation energy came out at 0.93 eV."], "on_the_method": {"known_error": "Twenty donors' levels were 0.15 eV from measured ones on average, but the seven deeper than 0.1 eV were 0.4 off and the worst 1.4; formation energies were 0.5 eV off for Schottky and Frenkel pairs, nearly all in halides, and a like calculation of neutral oxygen vacancies was 0.8 eV off."}}, "run_times": {"this_property": ["Our DFT code, r²SCAN single point, 2 runs (10 atoms): 10 s (49 k-points) and 15 s (169 k-points) on 4 vCPUs (AMD EPYC).", "Our DFT code, r²SCAN single point with band energies, 2 runs (10 atoms, 49 k-points): 8 s (bands at 3 k-points) and 13 s (bands at 28 k-points) on 4 vCPUs (AMD EPYC).", "Our DFT code, HSE06 single point (10 atoms, 64 k-points): 55 s on 16 vCPUs (Intel Xeon).", "Our DFT code, r²SCAN single point with band energies (10 atoms, 100 k-points, bands at 4 k-points): 16 s on 4 vCPUs (Intel Xeon Platinum 8124M).", "Our DFT code, r²SCAN DFPT Γ-point phonons, permittivity and Born charges with their ground state (10 atoms, 100 k-points, 200-point k-mesh for the density and further k-points of its own for the field's response): 5.7 min on 4 vCPUs (Intel Xeon 6975P-C).", "pydefect, finite-size charge corrections, 15 runs: 2 to 5 s each on 4 vCPUs (Intel Xeon), summing to 52 s.", "Its runs, timed or not, include those on the perfect crystal, and any on an element, but not those behind its hull of competing phases."]}}